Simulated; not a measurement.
{"formula": "Bi2RhS4", "space_group": "C2/m", "property": "orbital make-up of the electronic states", "method": {"name": "r²SCAN, with Löwdin's projections of the states", "program": "our DFT code", "known_error": "In our tests on 61 crystals, our DFT code and VASP agreed within 0.05 eV on a centre and 1 point on a share nine times in ten, but another choice of orbitals often changes a share by 10 to 60% of itself, and typically moves a centre by 0.1 eV, or by 0.3 for an early metal's d and 0.7 for a metal's p."}, "notes": ["Our DFT code projects the states on free atoms' orbitals, made orthogonal by Löwdin's method, and our own script averages over energy, so counts and shares are approximate.", "A shell's centre is the mean energy of the middle 80% of its filled states, over all its element's atoms, and its marks are the means around their 10% and 90% points. Its count includes its share of the bonds, so a formally empty shell has one too.", "Energies are from the Fermi level, and states are counted down to −12 eV, or −17 for Bi 6s, Bi 6p and S 3p. A shell may have gaps between its marks, so its centre is a mean and needn't be a level. Weight in a distant band can pull a mark far out, and the centre too.", "Densities of states are of both spins, and are converged to about 5%, except beside narrow peaks and in dips. Those at the Fermi level are averaged over about 0.1 eV, so beside a steep edge they take in its tail.", "The rest of the states lies in shells that aren't named, such as most elements' outer s, or in no orbital, as between the atoms. Most metals' empty p shells aren't projected on, so their neighbours' counts and shares take in part of that weight.", "These states are calculated without spin–orbit coupling, which would split Bi 6p.", "The remaining notes are on the crystal's structure and ground state.", "The magnetic orders were compared without spin–orbit coupling, which is strong on Rh, and can change which is lowest."], "caution": "The crystal's structure or ground state is in some doubt; see the notes after the results.", "values": {"filled_shells": {"Bi 6s": {"electrons_per_atom": 1.9, "centre_eV": -11.34, "lower_mark_eV": -15.0, "upper_mark_eV": -5.2}, "Bi 6p": {"electrons_per_atom": 2.3, "centre_eV": null, "lower_mark_eV": null, "upper_mark_eV": -1.7}, "Rh 4d": {"electrons_per_atom": 8.0, "centre_eV": -2.81, "lower_mark_eV": -5.5, "upper_mark_eV": -1.2}, "S 3p": {"electrons_per_atom": 4.6, "centre_eV": -4.1, "lower_mark_eV": -6.6, "upper_mark_eV": -1.9}}, "states_at_the_fermi_level_per_eV_per_atom": 0.18, "mean_states_per_eV_per_atom_in_ranges_from_the_fermi_level": {"−1.5 to 0 eV": 0.29, "−0.3 to 0 eV": 0.3, "0 to 0.3 eV": 0.26, "0 to 1.5 eV": 0.43}, "shares_at_the_fermi_level_percent": {"Rh 4d": 34, "S 3p": 31, "Bi 6p": 24, "Bi 6s": 1, "the rest": 9}, "states_at_the_fermi_level_per_eV_per_atom_of_its_element": {"Bi 6s": 0.007, "Bi 6p": 0.15, "Rh 4d": 0.43, "S 3p": 0.097}}, "structure": {"cell": {"a": 12.089, "b": 3.898, "c": 14.626, "beta": 113.46}, "sites": [["Bi", "4i", 0.1619, 0, 0.366], ["Bi", "4i", 0.1995, 0, 0.8588], ["Rh", "2a", 0, 0, 0], ["Rh", "2d", 0, 0.5, 0.5], ["S", "4i", 0.14, 0, 0.5418], ["S", "4i", 0.1533, 0, 0.1615], ["S", "4i", 0.3883, 0, 0.0329], ["S", "4i", 0.4937, 0, 0.3345]], "relaxed_in": "r²SCAN", "starting_structure": "a calculated one from the Open Quantum Materials Database"}, "ground_state": {"method": "r²SCAN", "program": "our DFT code", "energy_above_hull_meV_per_atom": 105, "magnetic_order": "antiferromagnetic"}, "notes_on_the_results": {"notes": ["Part of Bi 6p lies far down, among the s bands, which pull its lower mark down to −12.8 eV, and can pull its centre too, which comes out at −5.24 eV, so neither is given as a value.", "Within 1.5 eV of the Fermi level the density of states, per eV and atom and averaged over about 0.1 eV, is highest (1.05) at the lower end of that range. Unaveraged, it is under 0.002, as in a gap or a very light band, from about −0.93 to −0.53 eV.", "The remaining notes are on the crystal's structure and ground state.", "DFT often gives a metal weak moments that the real one lacks, so this one's may not be real.", "The ground state's bands, in r²SCAN, touch or overlap only slightly, and that functional can close a real gap.", "Spin–orbit coupling takes the ground state's density of states at the Fermi level from 0.18 to 0.33 per eV per atom.", "Spin–orbit coupling takes the ground state's largest spin moment from 0.46 to 0.32 μB."]}, "run_times": {"this_property": ["Our DFT code, r²SCAN single point with density of states (28 atoms, 108 k-points, 510-point k-mesh for the density of states, spin-polarised): 2.3 min on 16 vCPUs (AMD EPYC)."]}}